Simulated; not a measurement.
{"formula": "BaHf(BO3)2", "space_group": "R-3c", "property": "spin–orbit splittings at the band edges", "method": {"name": "r²SCAN with spin–orbit coupling", "program": "dft", "known_error": "In our tests on 11 semiconductors with no atom heavier than tellurium, r²SCAN's split-off energies were typically 5% under the measured ones (in Carrier and Wei, arXiv:cond-mat/0403409), while its gaps are usually too narrow, and its spin splittings have had only one test against measurement (Sakano et al., arXiv:1205.3005)."}, "notes": ["The bands, and so the gap, were made self-consistent with spin–orbit coupling, with no atom moved.", "The crystal has an inversion, which with time reversal keeps every level twofold, so no band's spins are split.", "The remaining notes are on the crystal's structure and ground state.", "The gap in r²SCAN is typically 20 to 30% too narrow, by our tests."], "values": {"r²SCAN_gap_without_the_coupling_eV": 5.4, "r²SCAN_gap_with_the_coupling_eV": 5.38, "valence_top_at": "Γ", "conduction_bottom_at": "Γ", "valence_spin_splitting_meV": 0, "valence_spin_splitting_coefficient_α_eV_Å": 0, "conduction_spin_splitting_meV": 0, "conduction_spin_splitting_coefficient_α_eV_Å": 0}, "structure": {"cell": {"a": 5.155, "c": 33.951}, "sites": [["Ba", "6a", 0, 0, 0.25], ["Hf", "6b", 0, 0, 0], ["B", "12c", 0, 0, 0.1312], ["O", "36f", 0.0334, 0.4594, 0.2971]], "relaxed_in": "r²SCAN", "starting_structure": "a measured one from the Crystallography Open Database"}, "ground_state": {"method": "r²SCAN", "program": "dft", "energy_above_hull_meV_per_atom": 0, "magnetic_order": "none"}, "notes_on_the_results": {"notes": ["Without the coupling, neither edge is a threefold level that lies clear of the other bands, so no split-off energy is given.", "The remaining notes are on the crystal's structure and ground state.", "The crystal's relaxation began in space group R3c with 20 atoms in the primitive cell, and ended within 0.03 Å of the higher symmetry of space group R-3c."]}, "run_times": {"this_property": ["r²SCAN+SOC single point with band energies (20 atoms, 49 k-points, with a search for the band edges): 62 s on 16 vCPUs (AMD EPYC)."]}}